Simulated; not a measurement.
{"formula": "AgInGaBi", "space_group": "F-43m", "property": "orbital make-up of the electronic states", "method": {"name": "r²SCAN, with Löwdin's projections of the states", "program": "our DFT code", "known_error": "In our tests on 61 crystals, our DFT code and VASP agreed within 0.05 eV on a centre and 1 point on a share nine times in ten, but another choice of orbitals often changes a share by 10 to 60% of itself, and typically moves a centre by 0.1 eV, or by 0.3 for an early metal's d and 0.7 for a metal's p."}, "notes": ["Our DFT code projects the states on free atoms' orbitals, made orthogonal by Löwdin's method, and our own script averages over energy, so counts and shares are approximate.", "A shell's centre is the mean energy of the middle 80% of its filled states, over all its element's atoms, and its marks are the means around their 10% and 90% points. Its count includes its share of the bonds, so a formally empty shell has one too.", "Energies are from the Fermi level, and states are counted down to −12 eV, or −17 for In 5s, In 5p, Ga 4s, Ga 4p, Bi 6s and Bi 6p. A shell may have gaps between its marks, so its centre is a mean and needn't be a level. Weight in a distant band can pull a mark far out, and the centre too.", "Densities of states are of both spins, and are converged to about 5%, except beside narrow peaks and in dips. Those at the Fermi level are averaged over about 0.1 eV, so beside a steep edge they take in its tail.", "The rest of the states lies in shells that aren't named, such as most elements' outer s, or in no orbital, as between the atoms. Most metals' empty p shells aren't projected on, so their neighbours' counts and shares take in part of that weight.", "These states are calculated without spin–orbit coupling, which would split Bi 6p and In 5p."], "structure": {"cell": {"a": 7.257}, "sites": [["Ag", "4a", 0, 0, 0], ["In", "4c", 0.25, 0.25, 0.25], ["Ga", "4b", 0.5, 0.5, 0.5], ["Bi", "4d", 0.75, 0.75, 0.75]], "relaxed_in": "r²SCAN", "starting_structure": "a calculated one from the Alexandria database"}, "values": {"filled_shells": {"Ag 4d": {"electrons_per_atom": 9.8, "centre_eV": -5.09, "lower_mark_eV": -5.7, "upper_mark_eV": -4.4}, "In 5s": {"electrons_per_atom": 1.5, "centre_eV": -4.77, "lower_mark_eV": -7.7, "upper_mark_eV": -1.1}, "In 5p": {"electrons_per_atom": 1.7, "centre_eV": -4.03, "lower_mark_eV": null, "upper_mark_eV": -1.0}, "Ga 4s": {"electrons_per_atom": 1.5, "centre_eV": -5.26, "lower_mark_eV": -8.4, "upper_mark_eV": -1.2}, "Ga 4p": {"electrons_per_atom": 1.8, "centre_eV": null, "lower_mark_eV": null, "upper_mark_eV": -1.0}, "Bi 6s": {"electrons_per_atom": 1.8, "centre_eV": -10.82, "lower_mark_eV": -12.2, "upper_mark_eV": -3.9}, "Bi 6p": {"electrons_per_atom": 3.1, "centre_eV": -3.28, "lower_mark_eV": -7.3, "upper_mark_eV": -0.9}}, "states_at_the_fermi_level_per_eV_per_atom": 0.18, "mean_states_per_eV_per_atom_in_ranges_from_the_fermi_level": {"−1.5 to 0 eV": 0.34, "−0.3 to 0 eV": 0.14, "0 to 0.3 eV": 0.45, "0 to 1.5 eV": 0.51}, "shares_at_the_fermi_level_percent": {"In 5p": 31, "Ga 4p": 21, "Bi 6p": 21, "In 5s": 7, "Ga 4s": 6, "Ag 4d": 3, "Bi 6s": 3, "the rest": 9}, "states_at_the_fermi_level_per_eV_per_atom_of_its_element": {"Ag 4d": 0.02, "In 5s": 0.052, "In 5p": 0.23, "Ga 4s": 0.042, "Ga 4p": 0.15, "Bi 6s": 0.019, "Bi 6p": 0.15}}, "ground_state": {"method": "r²SCAN", "program": "our DFT code", "energy_above_hull_meV_per_atom": 209, "magnetic_order": "none"}, "notes_on_the_results": {"notes": ["Part of Ga 4p lies far down, among the s bands, which pull its lower mark down to −10.4 eV, and can pull its centre too, which comes out at −4.14 eV, so neither is given as a value.", "Part of In 5p lies far down, among the s bands, which pull its lower mark down to −9.8 eV, so that isn't given as a value.", "Within 1.5 eV of the Fermi level the density of states, per eV and atom and averaged over about 0.1 eV, is highest (0.70) at −1.05 eV. It stays above half of that from −1.23 to −0.73 eV. Within 1.5 eV of the Fermi level it is lowest (0.13) at −0.10 eV."]}, "run_times": {"this_property": ["Our DFT code, r²SCAN single point with density of states (4 atoms, 9×9×9 k-mesh, 16×16×16 k-mesh for the density of states): 13 s on 4 vCPUs (AMD EPYC)."]}}